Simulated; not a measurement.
{"formula": "Co5Rh", "space_group": "C2/m", "property": "magnetic moments under pressure", "method": {"name": "r²SCAN, from cells of slightly less and more volume with the shape and atoms relaxed, at 0 K", "program": "dft", "known_error": "In our tests of r²SCAN on three strongly magnetic metals, the net moment's fall with pressure was within 12% of the measured one in two of them, but three times too small in YFe₂, and in 29 crystals whose d ln m/d ln V was 1 or more, another meta-GGA found no magnetic order in half, and typically differed by a factor of two in the rest."}, "notes": ["The remaining notes are on the crystal's structure and ground state.", "r²SCAN puts the magnetic metals Cr, Fe and Co too low in energy beside many of their compounds, so one that has been made can seem unstable, most of all where that element is among its competing phases.", "r²SCAN can give a metal moments that are too large, or that the real one lacks, and can choose the wrong order."], "caution": "The crystal's structure or ground state is in some doubt; see the notes after the results.", "structure": {"cell": {"a": 9.033, "b": 2.826, "c": 5.759, "beta": 108.52}, "sites": [["Co", "2a", 0, 0, 0], ["Co", "4i", 0.3229, 0, 0.6732], ["Co", "4i", 0.3311, 0, 0.1522], ["Rh", "2c", 0, 0, 0.5]], "relaxed_in": "r²SCAN", "starting_structure": "a calculated one from the Alexandria database"}, "values": {"log_moment_slope_with_log_volume": 0.45, "hydrostatic_bulk_modulus_GPa": 207}, "ground_state": {"method": "r²SCAN", "program": "dft", "energy_above_hull_meV_per_atom": 10, "magnetic_order": "ferromagnetic"}, "notes_on_the_results": {"notes": ["With 2% less and more volume (steps of 0.02 in ln V), and the shape and atoms relaxed, in the same magnetic order, the pressure changes by +4.34 and −3.93 GPa, which is a bulk modulus of 207 GPa. Each 1% of volume changes a by 0.33%, b by 0.36% and c by 0.31%, and the angles too.", "The integral of the spin density's size, which is 2.01 μB per atom, changes by −0.89% when squeezed and by +0.91% when stretched, so d ln m/d ln V is 0.45. The net moment changes by −0.085 and +0.089 μB per formula unit.", "The remaining notes are on the crystal's structure and ground state.", "The crystal's relaxation began in space group Cm with 6 atoms in the primitive cell, and ended within 0.03 Å of the higher symmetry of space group C2/m.", "The ground state leaves out spin–orbit coupling, which is strong on Rh, and can change or remove the moments, and with them the order and any gap."]}, "run_times": {"this_property": ["r²SCAN relaxation in a fixed cell, 7 runs (6 atoms, 1,152 k-points, spin-polarised): from 21 s (1 step) to 40 s (3 steps) on 16 vCPUs (AMD EPYC), summing to 3.6 min."]}}